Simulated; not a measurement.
{"formula": "SrCaVF6", "space_group": "P-31c", "property": "band gap", "method": {"name": "HSE06, without phonons or spin–orbit coupling", "program": "dft", "known_error": "In our tests on 44 magnetic insulators of 3d metals, HSE06 missed the measured gap, mostly an edge of absorption, by 0.7 eV on average, and was usually too wide."}, "notes": ["Excitations within a partly filled d shell can absorb light far below this gap.", "The remaining notes are on the crystal's structure and ground state.", "r²SCAN+U can choose the wrong magnetic order, or give one to a crystal that really has none."], "caution": "The crystal's structure or ground state is in some doubt; see the notes after the results.", "values": {"band_gap_eV": 3.41, "gap_type": "direct", "valence_top_at": "Γ", "conduction_bottom_at": "Γ", "least_direct_gap_eV": 3.41, "sizes_of_the_largest_moments_within_atomic_spheres_μB": {"V": 2.29}}, "structure": {"cell": {"a": 5.668, "c": 10.229}, "sites": [["Sr", "2b", 0, 0, 0], ["Ca", "2c", "1/3", "2/3", 0.25], ["V", "2d", "2/3", "1/3", 0.25], ["F", "12i", 0.0212, 0.3603, 0.6385]], "relaxed_in": "r²SCAN+U (U = 1 eV on V)", "starting_structure": "a calculated one from the Alexandria database"}, "ground_state": {"method": "r²SCAN+U", "program": "dft", "energy_above_hull_meV_per_atom": 74, "band_gap_eV": 2.43, "magnetic_order": "ferromagnetic", "kind_of_order_is_decided_in_this_method": false}, "notes_on_the_results": {"notes": ["Both edges belong to the majority spin.", "The valence bands are as high at M, to within 0.01 eV.", "The remaining notes are on the crystal's structure and ground state.", "The magnetic order is undecided, since the lowest states are too close to rank with confidence.", "The gap depends on the order: in r²SCAN+U and on the same k-points, another state, with opposed spins and no net moment, has a gap that is 0.11 eV wider."]}, "run_times": {"this_property": ["HSE06 single point (18 atoms, 32 k-points, spin-polarised): 22 s on 16 vCPUs (AMD EPYC)."]}}